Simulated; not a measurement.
{"formula": "Cu3SbS3", "space_group": "P2_1/c", "property": "spin–orbit splittings at the band edges", "method": {"name": "r²SCAN with spin–orbit coupling", "program": "dft", "known_error": "In our tests on 11 semiconductors with no atom heavier than tellurium, r²SCAN's split-off energies were typically 5% under the measured ones (in Carrier and Wei, arXiv:cond-mat/0403409), while its gaps are usually too narrow, and its spin splittings have had only one test against measurement (Sakano et al., arXiv:1205.3005)."}, "notes": ["The bands, and so the gap, were made self-consistent with spin–orbit coupling, with no atom moved.", "The crystal has an inversion, which with time reversal keeps every level twofold, so no band's spins are split.", "Coordinates of k are in the reciprocal axes of the conventional cell.", "The remaining notes are on the crystal's structure and ground state.", "r²SCAN puts Cu's and Ag's filled d levels too high, so such a compound's gap is typically 0.6 to 1.1 eV too narrow, and can close."], "values": {"r²SCAN_gap_without_the_coupling_eV": 1.03, "r²SCAN_gap_with_the_coupling_eV": 1.0, "valence_top_at": "Γ", "conduction_bottom_at": "near k = (0, 0.45, 0.08)", "valence_spin_splitting_meV": 0, "valence_spin_splitting_coefficient_α_eV_Å": 0, "conduction_spin_splitting_meV": 0, "conduction_spin_splitting_coefficient_α_eV_Å": 0}, "measured": ["Measured on Cu3SbS3 (phase not stated): band gap 1.83 eV (approximate value).", "Measured on Cu3SbS3 (I-43m): band gap 1.0 eV (approximate)."], "structure": {"cell": {"a": 7.771, "b": 10.202, "c": 13.441, "beta": 90.21}, "sites": [["Cu", "4e", 0.0541, 0.0477, 0.14], ["Cu", "4e", 0.1556, 0.5933, 0.7979], ["Cu", "4e", 0.2243, 0.1029, 0.575], ["Cu", "4e", 0.3046, 0.6064, 0.3273], ["Cu", "4e", 0.3388, 0.1038, 0.0474], ["Cu", "4e", 0.4376, 0.5339, 0.9006], ["Sb", "4e", 0.2138, 0.7466, 0.0546], ["Sb", "4e", 0.2867, 0.2425, 0.8028], ["S", "4e", 0.0568, 0.2365, 0.6713], ["S", "4e", 0.1807, 0.0741, 0.41], ["S", "4e", 0.1832, 0.0644, 0.9098], ["S", "4e", 0.3097, 0.5669, 0.6584], ["S", "4e", 0.3294, 0.5709, 0.1634], ["S", "4e", 0.4477, 0.7529, 0.9264]], "relaxed_in": "r²SCAN", "starting_structure": "a calculated one from the Materials Project"}, "ground_state": {"method": "r²SCAN", "program": "dft", "energy_above_hull_meV_per_atom": 44, "magnetic_order": "none"}, "notes_on_the_results": {"notes": ["Without the coupling, neither edge is a threefold level that lies clear of the other bands, so no split-off energy is given."]}, "run_times": {"this_property": ["r²SCAN+SOC single point with band energies (56 atoms, 12 k-points, with a search for the band edges over many further k-points): 75 s on 16 vCPUs (AMD EPYC)."]}}